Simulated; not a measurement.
{"formula": "Rh3InGa2", "space_group": "P4/mmm", "property": "electric field gradients and quadrupole couplings", "method": {"name": "r²SCAN", "program": "dft", "known_error": "In our tests on 74 crystals, 83 quadrupole couplings of various elements lay typically 10% from the measured ones, and within 25% four times in five, though small ones can be far off."}, "notes": ["The gradients are for atoms at rest. Vzz is the tensor's principal value of largest size. A coupling is the size of eQVzz/h, for the isotope's tabulated quadrupole moment Q (Stone, IAEA, INDC(NDS)-0833, 2021). A site's number counts its element's sites in the structure's order.", "Spin–orbit coupling is left out, which can move the gradients at and beside In. In our tests it moved some heavy elements' by next to nothing, and Bi's in Bi₂Se₃ by over half."], "caution": "Some of these results are doubtful; see the notes after them.", "structure": {"cell": {"a": 2.988, "c": 9.753}, "sites": [["Rh", "1a", 0, 0, 0], ["Rh", "2g", 0, 0, 0.3068], ["In", "1d", 0.5, 0.5, 0.5], ["Ga", "2h", 0.5, 0.5, 0.1579]], "relaxed_in": "r²SCAN", "starting_structure": "a calculated one from the Alexandria database"}, "values": {"sites": {"Rh1": {"Vzz_1e21_V_per_m2": -0.43, "asymmetry": 0.0}, "Rh2": {"Vzz_1e21_V_per_m2": 1.64, "asymmetry": 0.0}, "In": {"Vzz_1e21_V_per_m2": -5.29, "asymmetry": 0.0, "isotope": "115In", "quadrupole_coupling_size_MHz": 98.8, "highest_NQR_line_MHz": 16.5}, "Ga": {"Vzz_1e21_V_per_m2": -0.77, "asymmetry": 0.0, "Vzz_axis": "along c", "isotope": "69Ga", "quadrupole_coupling_size_MHz": 3.18, "highest_NQR_line_MHz": 1.59}}}, "ground_state": {"method": "r²SCAN", "program": "dft", "energy_above_hull_meV_per_atom": 1, "magnetic_order": "none"}, "notes_on_the_results": {"notes": ["By Löwdin's projections, Ga's p orbital along the axis of Vzz holds 0.74 electrons, and the two across it 0.71 each on average. These counts move charge from anions to cations, so they compare only between sites with like neighbours, and to about 0.03 electron. In our tests an imbalance of under 0.2 electron followed the gradient poorly.", "At Rh1, Rh2 and In, a coarser mesh of k-points may change the gradient by up to a quarter, or by 0.04 × 10²¹ V/m² where it is small."]}, "run_times": {"this_property": ["r²SCAN single point with electric field gradients (6 atoms, 4,332 k-points): 11 s on 16 vCPUs (AMD EPYC).", "r²SCAN single point with electric field gradients (6 atoms, 2,250 k-points): 23 s on 4 vCPUs (AMD EPYC).", "r²SCAN single point (6 atoms, 1,014 k-points): 16 s on 4 vCPUs (AMD EPYC).", "Together these used 5.5 vCPU-minutes."]}}